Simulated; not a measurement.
{"formula": "FrAmNb2O7", "space_group": "Pmc2_1", "property": "orbital make-up of the electronic states", "method": {"name": "r²SCAN, with Löwdin's projections of the states", "program": "our DFT code", "known_error": "In our tests on 61 crystals, our DFT code and VASP agreed within 0.05 eV on a centre and 1 point on a share nine times in ten, but another choice of orbitals often changes a share by 10 to 60% of itself, and typically moves a centre by 0.1 eV, or by 0.3 for an early metal's d and 0.7 for a metal's p."}, "notes": ["Our DFT code projects the states on free atoms' orbitals, made orthogonal by Löwdin's method, and our own script averages over energy, so counts and shares are approximate.", "A shell's centre is the mean energy of the middle 80% of its filled states, over all its element's atoms, and its marks are the means around their 10% and 90% points. Its count includes its share of the bonds, so a formally empty shell has one too.", "What a shell has below the lowest energy that is counted, as in the 2s bands of N, O and F, is left out, so its count can be short.", "Energies are from the valence-band top, and states are counted down to −12 eV. A shell may have gaps between its marks, so its centre is a mean and needn't be a level. Weight in a distant band can pull a mark far out, and the centre too.", "In reality the 5f states of Am are much changed by spin–orbit coupling and by correlation, which are left out, so their figures are only a rough guide.", "The shares of the highest filled and the lowest empty state are means over any states that are degenerate with them. Those within 0.3 eV can differ, since a flatter band nearby can outweigh that state.", "The rest of the states lies in shells that aren't named, such as most elements' outer s, or in no orbital, as between the atoms. Most metals' empty p shells aren't projected on, so their neighbours' counts and shares take in part of that weight.", "The d shell of Am is wide enough to take in part of the neighbours' states, so its weight in the filled states can be too high.", "The remaining notes are on the crystal's structure and ground state.", "Nearly all the compounds of Am and Fr from which the hull is built are copies of like elements' compounds, so a missing competing phase is likelier than usual.", "A partly filled 5f shell has several states in r²SCAN, and a calculation can end in one that is up to 0.1 eV per atom above the lowest, with another gap and another ranking of the magnetic orders. In our tests against measurement, r²SCAN bound trivalent americium too weakly, by about 0.8 eV for each Am atom, and tetravalent by 0.4. So it can make americium divalent where it really isn't.", "The ground state's moments on americium are the spins alone, without the orbital moments that spin–orbit coupling brings. In trivalent americium, the usual kind, the orbital moment cancels the spin, so americium may really have no moment.", "r²SCAN puts the filled 5f levels of americium too high and the empty ones too low, so the real gap may be much wider than r²SCAN's, as it was by 1.5 to 2 eV in our tests of three dioxides.", "r²SCAN can choose the wrong magnetic order, or give one to a crystal that really has none."], "caution": "The crystal's structure or ground state is in some doubt; see the notes after the results.", "values": {"filled_shells": {"Am 6d": {"electrons_per_atom": 1.1, "centre_eV": -4.53, "lower_mark_eV": -6.3, "upper_mark_eV": -2.6}, "Am 5f": {"electrons_per_atom": 6.2, "centre_eV": -0.69, "lower_mark_eV": -2.3, "upper_mark_eV": -0.1}, "Nb 4d": {"electrons_per_atom": 2.5, "centre_eV": -5.24, "lower_mark_eV": -6.7, "upper_mark_eV": -3.4}, "O 2p": {"electrons_per_atom": 4.8, "centre_eV": -3.92, "lower_mark_eV": -6.2, "upper_mark_eV": -2.4}}, "shares_within_0.3_eV_of_the_valence_band_top_percent": {"Am 5f": 87, "O 2p": 10, "Am 6d": 1, "Nb 4d": 1, "the rest": 1}, "shares_within_0.3_eV_of_the_conduction_band_bottom_percent": {"Am 5f": 85, "O 2p": 9, "Nb 4d": 3, "Am 6d": 2, "the rest": 2}, "shares_of_the_highest_filled_state_percent": {"Am 5f": 80, "O 2p": 14, "Am 6d": 4, "Nb 4d": 1, "the rest": 1}, "shares_of_the_lowest_empty_state_percent": {"Am 5f": 89, "O 2p": 5, "Nb 4d": 3, "Am 6d": 1, "the rest": 2}, "other_spins_edge_below_the_valence_band_top_eV": 2.0, "other_spins_edge_above_the_conduction_band_bottom_eV": 0.51, "top_and_bottom_have_opposite_spins": false}, "structure": {"cell": {"a": 11.452, "b": 5.447, "c": 5.478}, "sites": [["Fr", "2a", 0, 0.2404, 0], ["Am", "2b", 0.5, 0.2444, 0.024], ["Nb", "4c", 0.3017, 0.2494, 0.49], ["O", "2b", 0.5, 0.1775, 0.4609], ["O", "4c", 0.1491, 0.2933, 0.4966], ["O", "4c", 0.3148, 0.0557, 0.1735], ["O", "4c", 0.3558, 0.4627, 0.7646]], "relaxed_in": "r²SCAN", "starting_structure": "a guess, made by putting other elements into another crystal's structure, with its cell estimated from like compounds, by learned potentials and a fit to DFT's volumes"}, "ground_state": {"method": "r²SCAN", "program": "our DFT code", "energy_above_hull_meV_per_atom": 17, "magnetic_order": "ferromagnetic", "kind_of_order_is_decided_in_this_method": false}, "notes_on_the_results": {"notes": ["The remaining notes are on the crystal's structure and ground state.", "The magnetic order is undecided, since the lowest states are too close to rank with confidence."]}, "run_times": {"this_property": ["Our DFT code, r²SCAN single point with density of states (22 atoms, 108 k-points, 500-point k-mesh for the density of states, spin-polarised): 5.0 min on 16 vCPUs (Intel Xeon)."]}}